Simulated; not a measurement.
{"material": "amorphous Ge₃₈Sb₂₅Se₃₇", "family": "selector and phase-change alloys", "design": {"base": "Ge", "second": "Se", "second_percent": 37, "third": "Sb", "third_percent": 25, "fourth": null, "fourth_percent": 0}, "nominal_atomic_percent": {"Ge": 38.0, "Sb": 25.0, "Se": 37.0}, "method": "One cell of this glass, which learned potentials quenched from the melt and DFT then relaxed. One cell's values scatter about the glass's. The melts were cooled under a load, which was chosen to bring six trial glasses near their measured densities. So fast a quench leaves more disorder than a real glass has, and the composition may really crystallise or unmix. VASP then calculated the cells in r²SCAN+rVV10 at one k-point, without spin. A learned potential proposes how the ions follow a strain or a field, and directions in which it slides are pinned. That can leave one cell's modulus a fifth too high. The moduli are Voigt's averages, an upper bound. Neighbours are counted within 0.4 Å of the sum of their covalent radii but not across four-membered rings, and their means are over the atoms. The mean bond length averages each kind of bond's median. The formation energy is from the elements' crystals and molecules, with no correction. The electrons' responses are plain r²SCAN's. The spectrum is of independent electrons on a finer mesh, with the empty bands raised by HSE06's shift. Tauc's line is fitted where α is 100,000 to 400,000 per cm. The index is at 1550 nm, from that spectrum alone. The index leaves out the defects' absorption, below the Tauc gap or under 0.25 eV in r²SCAN. A nearly gapless cell's index can be a fifth from the others'.", "check_against_measurements": {"summary": "Against measurements on chalcogenide films and glasses, this method's mean error, and its root-mean-square error in a change, were: density 3% low and 4% (32 cases, and 1 with no value); Young's modulus 14% low and 20% (32 cases); index 7% high and 11% (18 cases); dielectric constant κ 4% high and 24% (8 cases, and 2 with no value); Tauc gap 22% low and 29% (27 cases). Over amorphous materials of all sorts, they were 1% high and 2% for 50 bond lengths, and 1% high and 13% for 53 coordination numbers. Between like materials the Tauc gap did no better than predicting no change. There were too few cases to judge dielectric constant κ. No formation energy or thermal conductivity was compared.", "properties": {"density": {"bar": "met", "least_change_taken_as_resolved": "10%"}, "Young's modulus": {"bar": "missed, with an error in a change of 20%, against a bar of 13% and 44% for predicting no change", "least_change_taken_as_resolved": "22%"}, "refractive index": {"bar": "missed, with an error in a change of 11%, against a bar of 3.5% and 22% for predicting no change", "least_change_taken_as_resolved": "13%"}, "mean bond length": {"bar": "missed, with an error in a change of 2.7% among films, against a bar of 2% and 22% for predicting no change", "least_change_taken_as_resolved": "4%"}, "mean coordination number": {"bar": "missed, with an error in a change of 13% (15% among films), against a bar of 10% and 69% for predicting no change", "least_change_taken_as_resolved": "17%"}}, "failed": {"Tauc gap, between like materials": "an error in a change of 29%, against a bar of 9% and 24% for predicting no change"}}, "atoms_in_the_cell": {"Ge": 37, "Sb": 24, "Se": 36}, "density_g_per_cm3": 5.247, "youngs_modulus_gpa": 36.317, "mean_coordination": 3.072, "mean_bond_length_angstrom": 2.578, "formation_energy_ev_per_atom": -0.054, "bulk_modulus_gpa": 24.751, "shear_modulus_gpa": 14.464, "failures": [], "structure_from_the_learned_potential": {"cubic_cell_side_angstrom": 13.928, "positions_angstrom": {"Ge": [[3.993, 3.531, 4.511], [8.578, 0.263, 2.293], [5.824, 11.296, 9.455], [10.574, 9.128, 5.258], [10.987, 13.045, 5.725], [1.202, 8.486, 5.366], [5.106, 1.274, 7.128], [11.023, 4.56, 10.175], [3.431, 7.321, 3.154], [12.551, 0.671, 2.097], [4.725, 4.63, 13.526], [1.788, 1.286, 8.394], [3.036, 3.854, 1.345], [8.147, 8.869, 5.483], [7.424, 12.277, 12.543], [2.406, 9.513, 10.012], [13.395, 10.487, 2.845], [7.588, 4.515, 11.288], [11.797, 0.943, 9.555], [0.592, 12.022, 4.546], [7.861, 7.609, 3.419], [0.708, 12.767, 10.808], [4.064, 5.383, 11.177], [11.952, 4.698, 12.445], [10.437, 0.847, 7.403], [11.604, 10.823, 6.701], [2.264, 5.35, 4.356], [8.765, 4.859, 0.541], [5.745, 6.447, 2.826], [12.953, 0.015, 4.471], [9.128, 12.507, 4.145], [11.088, 8.524, 11.641], [4.287, 12.639, 10.961], [8.01, 0.359, 7.615], [0.934, 5.791, 10.57], [4.679, 0.767, 1.628], [7.675, 11.84, 7.799]], "Sb": [[11.228, 3.105, 6.25], [9.949, 2.837, 3.633], [11.969, 6.891, 5.181], [6.992, 11.224, 5.284], [4.641, 9.001, 13.527], [9.919, 10.734, 8.794], [9.062, 8.738, 1.279], [12.431, 7.095, 13.515], [8.343, 5.074, 6.916], [10.635, 10.517, 3.035], [11.102, 12.254, 11.06], [0.669, 13.541, 0.632], [6.979, 7.493, 7.335], [0.428, 3.651, 12.189], [9.448, 5.625, 4.356], [3.281, 12.607, 4.447], [0.415, 10.634, 6.879], [13.818, 7.837, 3.089], [13.612, 7.497, 8.837], [5.528, 10.596, 1.909], [12.159, 3.382, 1.878], [13.914, 2.132, 5.809], [9.074, 8.135, 9.733], [10.823, 6.411, 8.285]], "Se": [[3.543, 12.357, 1.656], [13.26, 0.252, 12.397], [0.273, 3.982, 3.927], [3.127, 1.338, 3.678], [6.958, 10.259, 11.37], [7.715, 11.758, 0.979], [1.067, 4.944, 0.42], [2.625, 7.356, 11.569], [9.093, 3.134, 10.06], [10.504, 3.165, 13.639], [6.07, 4.126, 3.427], [6.819, 0.843, 5.544], [4.44, 9.616, 8.591], [10.656, 13.522, 1.141], [6.018, 5.496, 9.819], [6.046, 6.611, 0.44], [13.711, 13.612, 8.487], [3.077, 1.794, 0.047], [12.774, 3.212, 9.192], [5.57, 13.733, 12.622], [3.477, 9.136, 4.734], [2.988, 10.924, 12.096], [10.654, 6.576, 1.445], [6.574, 3.166, 12.966], [2.66, 4.505, 9.477], [13.087, 9.367, 10.561], [10.475, 10.487, 12.864], [8.827, 6.189, 12.359], [9.015, 13.718, 11.55], [2.59, 8.239, 1.133], [1.74, 6.39, 6.472], [4.305, 3.461, 6.869], [13.791, 11.028, 0.595], [3.36, 13.547, 7.238], [6.369, 1.268, 9.133], [2.656, 0.484, 10.762]]}}, "structure_relaxed_by_dft": {"cubic_cell_side_angstrom": 13.881, "positions_angstrom": {"Ge": [[4.175, 3.45, 4.084], [8.514, 0.19, 2.244], [5.789, 11.467, 9.522], [10.461, 9.101, 5.377], [10.888, 13.029, 5.775], [1.19, 8.333, 5.438], [5.038, 1.339, 7.091], [11.034, 4.713, 9.956], [3.46, 7.247, 3.108], [12.524, 0.546, 2.133], [4.894, 4.783, 13.363], [1.818, 1.283, 8.501], [3.109, 4.307, 1.279], [7.995, 8.924, 5.459], [7.278, 12.336, 12.667], [2.419, 9.43, 9.855], [13.286, 10.314, 2.92], [7.788, 4.362, 11.249], [11.812, 1.138, 9.536], [0.405, 11.742, 4.701], [7.914, 7.732, 3.324], [0.63, 12.682, 10.813], [4.362, 5.44, 11.005], [12.059, 4.935, 12.182], [10.445, 0.989, 7.365], [11.399, 10.802, 6.858], [2.483, 5.283, 4.428], [8.98, 4.887, 0.497], [5.827, 6.57, 2.7], [12.913, 13.821, 4.527], [9.088, 12.466, 4.166], [10.861, 8.565, 11.3], [4.21, 12.662, 11.087], [8.016, 0.545, 7.623], [1.211, 5.654, 10.318], [4.355, 1.26, 2.707], [7.653, 11.987, 7.871]], "Sb": [[11.294, 3.207, 6.121], [10.039, 2.871, 3.518], [11.882, 6.839, 5.36], [6.882, 11.366, 5.35], [4.645, 8.959, 13.406], [9.594, 10.417, 8.868], [9.228, 8.72, 1.173], [12.446, 7.419, 13.188], [8.197, 4.93, 6.745], [10.578, 10.439, 3.099], [10.767, 12.31, 10.846], [0.643, 13.419, 0.609], [6.478, 7.264, 6.84], [0.52, 3.703, 12.032], [9.453, 5.637, 4.27], [3.073, 12.195, 4.454], [0.234, 10.397, 7.031], [13.693, 7.654, 3.183], [13.522, 7.111, 8.741], [5.553, 10.342, 1.973], [12.349, 3.27, 1.81], [0.082, 2.123, 5.769], [7.828, 7.903, 9.319], [10.142, 6.569, 8.22]], "Se": [[3.609, 11.973, 1.857], [13.079, 0.155, 12.368], [0.379, 4.021, 3.911], [2.201, 0.654, 3.764], [6.923, 10.339, 11.448], [7.718, 11.668, 1.085], [1.054, 5.113, 0.252], [2.822, 7.287, 11.375], [9.29, 3.001, 10.029], [10.745, 3.27, 13.456], [6.342, 4.372, 3.391], [6.793, 0.892, 5.524], [4.531, 9.749, 8.519], [10.614, 13.442, 1.102], [6.345, 5.386, 9.603], [6.244, 6.733, 0.293], [13.667, 13.602, 8.502], [3.213, 1.996, 0.637], [12.843, 3.408, 8.975], [5.331, 13.63, 12.937], [3.469, 8.985, 4.796], [2.894, 10.813, 11.987], [10.81, 6.584, 1.369], [6.576, 3.11, 12.852], [3.026, 4.236, 9.477], [13.333, 8.843, 10.702], [10.654, 10.562, 12.717], [8.961, 6.149, 12.211], [8.812, 13.823, 11.641], [2.622, 8.154, 1.084], [1.818, 6.289, 6.585], [4.188, 3.441, 6.516], [13.836, 10.859, 0.704], [3.395, 13.518, 7.399], [6.326, 1.448, 9.103], [2.545, 0.506, 10.937]]}}, "run_times": ["melt and quench on a learned NEP in LAMMPS, and an anneal on PET-MAD-S 1.6, 6 runs (97 to 103 atoms): 874 to 1,214 s each on 4 vCPUs (AMD EPYC).", "r²SCAN+rVV10 relaxation in VASP, 6 runs (97 to 103 atoms): 571 to 1,539 s each on 16 vCPUs (AMD EPYC, Intel Xeon).", "r²SCAN response to a field in VASP (97 atoms): 1,852 s on 16 vCPUs (AMD EPYC).", "r²SCAN+rVV10 force constants in VASP (97 atoms): 442 s on 16 vCPUs (AMD EPYC).", "r²SCAN+rVV10 elastic constants in VASP, 6 runs (97 to 103 atoms): 637 to 1,328 s each on 16 vCPUs (AMD EPYC, Intel Xeon).", "HSE06 levels in VASP, 4 runs (97 to 103 atoms): 144 to 189 s each on 16 vCPUs (AMD EPYC).", "r²SCAN optical spectrum in VASP, 4 runs (97 to 103 atoms): 322 to 440 s each on 16 vCPUs (AMD EPYC, Intel Xeon).", "r²SCAN response to a field in VASP, with no result, 3 runs: 80 to 9,839 s each on 16 vCPUs (AMD EPYC)."]}